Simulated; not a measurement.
{"formula": "RbMnF3", "space_group": "Pm-3m", "property": "dielectric response", "method": {"name": "r²SCAN+U (U = 1.7 eV on Mn) finite displacements for the vibrations and the Born charges, by forces and Berry phases, and HSE06 perturbation theory for the electronic permittivity, at 0 K, in its magnetic order", "program": "dft", "known_error": "In our tests of this method on magnetic insulators in which HSE06 gave a value, most of them with a U, the electronic permittivity was typically 5% from the measured one (12 crystals, whose mean errors reached 10%), and the static one typically 7% (15, many measured at room temperature, whose mean errors reached 21%)."}, "notes": ["Perturbation theory here doesn't take r²SCAN with spin, so the electronic permittivity is HSE06's, on the same structure.", "The indices and the reflectance, at normal incidence, hold well below the gap and above the vibrations, and the polarisability is by Clausius and Mossotti's relation.", "Tensors have x along a and y in the plane of a and b, and a Born tensor is that of the atom at its site's listed position, with a row for each direction of the field.", "The listed frequencies are harmonic, at Γ and transverse, with each degenerate set given once. Stability away from Γ wasn't calculated.", "The remaining notes are on the crystal's structure and ground state.", "In our tests on five chlorides and bromides, the gap in r²SCAN with a U was up to 1.5 eV too narrow. We have tested no fluoride, whose gap may be several eV too narrow.", "r²SCAN+U can choose the wrong magnetic order, or give one to a crystal that really has none."], "structure": {"cell": {"a": 4.244}, "sites": [["Rb", "1a", 0, 0, 0], ["Mn", "1b", 0.5, 0.5, 0.5], ["F", "3c", 0, 0.5, 0.5]], "relaxed_in": "r²SCAN+U (U = 1.7 eV on Mn)", "starting_structure": "a calculated one from the Materials Project"}, "values": {"static_permittivity": 7.87, "electronic_permittivity": 2.26, "ionic_permittivity": 5.61, "refractive_index": 1.5, "principal_refractive_indices": [1.504, 1.504, 1.504], "birefringence": 0.0, "reflectance_below_the_gap": 0.041, "electronic_polarisability_Å3_per_formula_unit": 5.4, "static_permittivity_tensor": [[7.87, 0, 0], [0, 7.87, 0], [0, 0, 7.87]], "electronic_permittivity_tensor": [[2.26, 0, 0], [0, 2.26, 0], [0, 0, 2.26]], "born_charges_e": [{"site": "Rb", "mean": 1.24}, {"site": "Mn", "mean": 2.37}, {"site": "F", "mean": -1.2, "tensor": [[-1.74, 0, 0], [0, -0.93, 0], [0, 0, -0.93]]}], "infrared_active_frequencies_cm-1": [106, 187, 380], "permittivity_that_each_adds": [1.94, 2.85, 0.81], "other_optical_frequencies_cm-1": [146], "highest_polar_longitudinal_frequency_cm-1": 466}, "measured": ["The measured highest infrared-active phonon that isn't an LO mode is 379 cm⁻¹, at room temperature, by infrared reflectivity, on a single crystal (Dubrovin et al., arXiv:2110.13026, 2021).", "The measured static permittivity is 7.1, at room temperature, by far-infrared reflectivity, on a single crystal (arXiv:2110.13026, 2021).", "The measured electronic permittivity is 2.09, at room temperature, by infrared reflectivity, on a single crystal (arXiv:2110.13026, 2021).", "The measured refractive index is 1.483, on a powder (Swanson et al., NBS Monograph 25, Section 5, 1967).", "A measured frequency includes anharmonicity, which a harmonic one leaves out, and a mode that the measurement doesn't see can lie higher.", "A static permittivity can change greatly with temperature where a phonon is soft.", "An index that is measured with visible or near-infrared light lies above its long-wavelength limit, and the more so the nearer the light is to the gap.", "Measured: electronic permittivity 2.09 (single crystal, infrared reflectivity at room temperature).", "Measured: electronic permittivity 2.1 (300 K, infrared reflectivity).", "Measured: highest zone-centre phonon 379.3 cm⁻¹ (single crystal, infrared reflectivity at room temperature).", "Measured: refractive index 1.478 (at 589 nm).", "Measured: refractive index 1.459.", "Measured: refractive index 1.483.", "Measured: static permittivity 7.1 (single crystal, infrared reflectivity at room temperature).", "Measured: static permittivity 9.02 (300 K, from infrared reflection analysis, infrared reflectivity)."], "ground_state": {"method": "r²SCAN+U", "program": "dft", "energy_above_hull_meV_per_atom": 0, "magnetic_order": "antiferromagnetic"}, "notes_on_the_results": {"notes": ["Of the 5.61 that the ions add to the mean permittivity, 2.85 comes from the vibration at 187 cm⁻¹ (kinetic energy 63% F and 37% Mn), 1.94 from that at 106 cm⁻¹ (57% Rb, 23% F and 20% Mn) and 0.81 from that at 380 cm⁻¹ (85% F and 15% Mn). The polar vibrations' mean frequency, weighted by what each adds and taken over inverse squares, is 147 cm⁻¹.", "The lowest optical vibration's kinetic energy is 57% Rb, 23% F and 20% Mn, and the highest one's 85% F and 15% Mn.", "The structure's symmetry forbids piezoelectricity.", "For comparison, the crystal was relaxed again and calculated wholly in PBEsol, with a U of 3.9 eV on Mn. Its volume there is 0.2% smaller. Its gap on the k-mesh is then 4.22 eV. That gives a mean electronic permittivity of 2.45 and a static one of 9.28, with the lowest vibration at 96 cm⁻¹. That relaxation, and any run in PBEsol with phonons or Berry phases, count in this record's times, but not in its values."]}, "run_times": {"this_property": ["r²SCAN+U finite-difference Γ-point phonons with their ground state (10 atoms, 4×4×4 k-mesh, spin-polarised): 19 s on 16 vCPUs (AMD EPYC).", "r²SCAN+U single point with Berry-phase polarisation, 5 runs (10 atoms, 4×4×4 k-mesh, spin-polarised): 6 to 12 s each on 4 vCPUs (AMD EPYC), summing to 49 s.", "HSE06 single point (10 atoms, 16 k-points, spin-polarised): 9 s on 16 vCPUs (AMD EPYC).", "HSE06 DFPT permittivity and Born charges with their ground state (10 atoms, 16 k-points, further k-points of its own for the field's response, spin-polarised): 63 s on 16 vCPUs (AMD EPYC).", "PBEsol+U single point, 2 runs (10 atoms, spin-polarised): 6 s (4×4×4 k-mesh) and 8 s (7×7×7 k-mesh) on 4 vCPUs (AMD EPYC).", "PBEsol+U relaxation (10 atoms, 4×4×4 k-mesh, spin-polarised, 5 steps): 10 s on 4 vCPUs (AMD EPYC).", "PBEsol+U single point with band energies, 2 runs (10 atoms, 7×7×7 k-mesh, spin-polarised): 9 s (bands at 12 k-points) and 11 s (bands at 33 k-points) on 4 vCPUs (AMD EPYC).", "PBEsol+U DFPT Γ-point phonons, permittivity and Born charges with their ground state (10 atoms, 4×4×4 k-mesh, further k-points of its own for the field's response, spin-polarised): 61 s on 4 vCPUs (AMD EPYC).", "Together these used 35 vCPU-minutes."]}}